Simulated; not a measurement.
{"formula": "AgAu2PS4", "space_group": "I222", "property": "piezoelectric response", "method": {"name": "r²SCAN+rVV10, from the Berry phases and stresses of strained cells, the Born charges and the vibrations at Γ, at 0 K, with the response to a field in r²SCAN", "program": "dft", "known_error": "In our tests of r²SCAN on three crystals like wurtzite, d₃₃ was 2 to 20% from the measured one, and a soft crystal's coefficients, or those whose electrons' and atoms' parts largely cancel, can be much further off."}, "notes": ["The values leave out spin–orbit coupling.", "The remaining notes are on the crystal's structure and ground state.", "r²SCAN+rVV10 puts Cu's and Ag's filled d levels too high, so such a compound's gap is typically 0.6 to 1.1 eV too narrow, and can close.", "With spin–orbit coupling a gap in r²SCAN+rVV10 is usually too narrow, so it needn't be nearer the real one than the gap without."], "structure": {"cell": {"a": 6.026, "b": 6.352, "c": 8.967}, "sites": [["Ag", "2a", 0, 0, 0], ["Au", "4h", 0.5, 0.2561, 0], ["P", "2d", 0, 0.5, 0], ["S", "8k", 0.1847, 0.3118, 0.8558]], "relaxed_in": "r²SCAN+rVV10", "starting_structure": "a calculated one from the Alexandria database"}, "values": {"largest_longitudinal_e_C_per_m2": null, "largest_longitudinal_d_pC_per_N": null, "largest_shear_d_pC_per_N": null, "size_of_hydrostatic_d_pC_per_N": null, "largest_longitudinal_g_mV_m_per_N": null, "largest_thickness_coupling_k2_percent": null, "largest_shear_thickness_coupling_k2_percent": null, "largest_clamped_film_e31f_C_per_m2": null, "largest_harvesting_figure_GPa": null, "e_C_per_m2": null, "d_pC_per_N": null}, "ground_state": {"method": "r²SCAN+rVV10", "program": "dft", "energy_above_hull_meV_per_atom": 40, "magnetic_order": "none"}, "notes_on_the_results": {"notes": ["No reliable coefficients were found. A vibration at Γ is imaginary, at 56i cm⁻¹, so in r²SCAN+rVV10 the crystal would distort, unless zero-point motion or heat holds it. The response to a strain is given only at a minimum. That vibration's kinetic energy is 71% Ag, 15% Au and 13% S. Moving the atoms along the vibration at 56i cm⁻¹ would lower the space group to C2."]}, "run_times": {"this_property": ["r²SCAN+rVV10 finite-difference Γ-point phonons with their ground state (8 atoms, 108 k-points): 46 s on 16 vCPUs (AMD EPYC).", "r²SCAN DFPT permittivity and Born charges with their ground state (8 atoms, 108 k-points, further k-points of its own for the field's response): 33 s on 16 vCPUs (AMD EPYC).", "Together these used 21 vCPU-minutes."]}}